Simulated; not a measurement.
{"material": "Sc₃CoC₄ on GaN(000-1)", "family": "contacts to nitride semiconductors", "design": {"semiconductor": "GaN", "face": "(000-1)", "contact": "Sc3CoC4"}, "name": "Sc₃CoC₄ on GaN(000-1)", "semiconductor": "GaN", "semiconductor_face": "(000-1)", "contact": "Sc3CoC4", "contact_structure": "relaxed from COD 4109719", "contact_space_group": "Immm", "spin": "none, so any magnetic order is left out", "terminating_element": null, "segregated_element": null, "method": "Periodic cells of alternating semiconductor and contact, each with two interfaces and its own orientation of the contact, which takes the strain. The learned potential PET-MAD chose each cell's endings and arrangement. Our DFT code then relaxed all but the semiconductor's middle in r²SCAN (PAW, 480 eV). A barrier joins r²SCAN's Fermi level to the bulk's HSE06 band edges through the electrostatic potential in that middle, with spin–orbit coupling in the valence edge. It is the named face's, and the interface energy is the mean of that face's and the opposite one's. The interface energy is against the bulk semiconductor and the strained contact, whose strain energy is the learned potential's, at the chemical potentials given, which are in the middle of any range that is left free, and against the pure element for any added atoms. That with no reservoir has each cell at the potentials that favour it least, of those that the two crystals allow. A relaxation has settled once its forces are under 0.12 eV/Å and the next step promises under 0.03 eV, or once they are under 0.35 eV/Å and two steps have gained under 0.03 eV.", "check_against_measurements": {"summary": "This method failed its comparison with measurements on such contacts. Against published electron barriers of 13 contacts on GaN and AlN, it was 1.16 eV off (root mean square), though studies of n-type and p-type layers differ by more than that among themselves. Within one study, the difference between two contacts was 1.00 eV off, which is worse than the 0.42 eV of predicting none. AlGaN₂, BN, most compounds and interface energies are unchecked. That comparison came before the search was made to favour stoichiometric faces, and a rerun of most of its cases was still worse than predicting none. The calculated gaps of GaN and AlN are 3.15 and 5.61 eV, against a measured 3.43 (Liu et al., MRS Proceedings) and 6.02 (Physical Review B 82, 075208, 2010). So these values are this method's, and aren't known to be a real contact's.", "properties": {}}, "notes": ["on this polar face the barrier is rough, as the potential's slope in the semiconductor's middle is followed in a straight line to the face", "every interface is clean and at 0 K; the search lets the outer 3 to 4 Å of each crystal mix, which for a reactive metal can take up most or all of the contact, as that may be only 11 Å thick", "the search is short and can miss the lowest arrangement, and the barriers have no image lowering or band bending", "the k-mesh is shifted to leave out the zone's centre, so states at a band's very edge aren't sampled; a negative barrier means that the Fermi level lies in the band, and its size is rough", "VASP supplied the band edges' small steps from the k-mesh to the true extrema, and the spin–orbit shift", "in choosing the cells, any more or less N than a stoichiometric face has was priced at whichever end of the semiconductor's range of chemical potentials favours it least", "the search could add or remove outer atoms, so the element that meets the contact needn't be the one that usually ends this face"], "caution": "Some of these results are doubtful; see the notes after them.", "electron_barrier_eV": 0.49, "hole_barrier_eV": 2.66, "hse06_band_gap_eV": 3.15, "interface_energy_J_per_m2": -0.11, "interface_energy_with_no_reservoir_J_per_m2": 1.67, "values_are": "means over the cells", "cells_without_a_result": 0, "barrier_standard_error_eV": 0.23, "barrier_standard_error_is": "from these cells' scatter", "chemical_potentials_against_the_elements_eV": {"Ga": -0.65, "N": -0.65, "Sc": -0.54, "Co": -1.63, "C": -0.41}, "cells": [{"contact_face": "(001)", "contact_strains_percent": [4.3, -0.2], "area_angstrom2": 61.6, "formula": "C32Co8Ga55N61Sc33", "electron_barrier_eV": 0.26, "hole_barrier_eV": 2.89, "interface_energy_J_per_m2": -0.13, "rough_electron_barrier_at_the_opposite_face_eV": 0.99, "depth_of_the_deepest_atom_whose_bonding_differs_from_the_bulks_angstrom": 5.5, "k_mesh": [6, 2, 1], "largest_force_eV_per_angstrom": 0.081, "relaxation_settled": true, "thickest_mixed_layer_angstrom": 1.6, "contact_atoms": 73, "contact_atoms_over_3.6_angstrom_from_the_semiconductors": 41, "structure_from_the_learned_potential": {"lattice_angstrom": [[4.783, 2.761, 0.0], [-7.971, 8.284, 0.0], [-5.32, 1.489, 36.853]], "species": ["C", "C", "C", "C", "C", "C", "C", "C", "Sc", "Sc", "Sc", "Sc", "Sc", "Sc", "Sc", "N", "N", "N", "N", "Sc", "N", "Ga", "Sc", "Ga", "Ga", "N", "N", "N", "N", "Ga", "Ga", "N", "Ga", "N", "N", "Ga", "Ga", "Ga", "Ga", "Ga", "Ga", "Ga", "Ga", "Ga", "N", "N", "N", "N", "N", "N", "N", "Ga", "Ga", "Ga", "Ga", "Ga", "Ga", "Ga", "N", "N", "N", "N", "N", "N", "N", "Ga", "Ga", "Ga", "Ga", "Ga", "Ga", "Ga", "N", "N", "N", "N", "N", "N", "N", "Ga", "Ga", "Ga", "Ga", "Ga", "Ga", "Ga", "N", "N", "N", "N", "N", "N", "N", "Ga", "Ga", "Ga", "Ga", "Ga", "Ga", "Ga", "N", "N", "N", "N", "N", "N", "N", "Ga", "Ga", "Ga", "Ga", "Ga", "Ga", "Ga", "N", "N", "N", "N", "N", "N", "N", "Ga", "Ga", "Ga", "Ga", "Ga", "Sc", "Sc", "N", "N", "N", "N", "N", "N", "N", "Sc", "Sc", "Sc", "Sc", "Sc", "Sc", "C", "C", "C", "C", "C", "C", "C", "C", "Co", "Co", "Co", "Co", "Sc", "Sc", "Sc", "Sc", "C", "C", "C", "C", "C", "C", "C", "C", "Sc", "Sc", "Sc", "Sc", "Sc", "Sc", "Sc", "Sc", "C", "C", "C", "C", "C", "C", "C", "C", "Co", "Co", "Co", "Co", "Sc", "Sc", "Sc", "Sc"], "cartesian_positions_angstrom": [[0.971, 1.306, -14.157], [-1.728, 4.103, -14.161], [-3.858, 8.203, -14.118], [-0.128, 8.2, -14.18], [2.546, 5.528, -14.132], [-3.32, 9.627, -14.117], [1.484, 2.639, -14.058], [-0.622, 6.891, -14.067], [0.437, 4.75, -13.547], [3.602, 3.528, -13.492], [-5.981, 7.517, -13.46], [-2.834, 6.062, -13.323], [-3.769, 8.962, -12.039], [1.154, 1.907, -11.639], [-1.74, 3.467, -11.709], [-5.677, 8.382, -11.556], [3.94, 4.192, -11.601], [0.03, 4.583, -11.583], [-3.214, 5.063, -11.414], [-0.265, 6.789, -11.201], [-2.163, 8.011, -11.032], [-3.406, 6.648, -10.346], [-1.508, 9.903, -10.034], [3.473, 3.869, -9.733], [0.236, 4.125, -9.655], [1.771, 2.905, -9.644], [-1.434, 3.106, -9.357], [0.152, 6.05, -9.225], [-2.876, 11.175, -9.111], [-2.932, 3.967, -8.648], [1.592, 1.585, -8.116], [-2.897, 5.579, -7.566], [-1.036, 6.474, -7.723], [-1.421, 8.513, -7.586], [-4.718, 8.587, -7.543], [-4.473, 6.694, -8.012], [-3.161, 9.852, -7.641], [-4.798, 8.342, -5.529], [-3.13, 5.528, -5.531], [-1.572, 8.337, -5.521], [-1.586, 2.737, -5.192], [-0.039, 5.579, -5.67], [0.015, -0.032, -5.545], [1.53, 2.663, -5.73], [-6.393, 9.192, -4.84], [-4.739, 6.461, -4.93], [-3.184, 9.168, -4.825], [-3.188, 3.679, -4.913], [-1.603, 6.489, -4.845], [3.139, 3.643, -4.943], [0.01, 3.699, -4.947], [-6.377, 9.204, -2.917], [-4.783, 6.443, -2.917], [-3.188, 9.204, -2.917], [-3.188, 3.682, -2.917], [-1.594, 6.443, -2.917], [3.188, 3.682, -2.917], [0.0, 3.682, -2.917], [-4.783, 8.284, -2.277], [-3.188, 5.522, -2.277], [-1.594, 8.284, -2.277], [-1.594, 2.761, -2.277], [0.0, 5.522, -2.277], [0.0, 0.0, -2.277], [1.594, 2.761, -2.277], [-4.783, 8.284, -0.32], [-3.188, 5.522, -0.32], [-1.594, 8.284, -0.32], [-1.594, 2.761, -0.32], [0.0, 5.522, -0.32], [0.0, 0.0, -0.32], [1.594, 2.761, -0.32], [-6.377, 9.204, 0.32], [-4.783, 6.443, 0.32], [-3.188, 9.204, 0.32], [-3.188, 3.682, 0.32], [-1.594, 6.443, 0.32], [3.188, 3.682, 0.32], [0.0, 3.682, 0.32], [-6.377, 9.204, 2.277], [-4.783, 6.443, 2.277], [-3.188, 9.204, 2.277], [-3.188, 3.682, 2.277], [-1.594, 6.443, 2.277], [3.188, 3.682, 2.277], [0.0, 3.682, 2.277], [-4.783, 8.284, 2.917], [-3.188, 5.522, 2.917], [-1.594, 8.284, 2.917], [-1.594, 2.761, 2.917], [0.0, 5.522, 2.917], [0.0, 0.0, 2.917], [1.594, 2.761, 2.917], [-4.788, 8.299, 4.855], [-3.194, 5.525, 4.849], [-1.596, 8.29, 4.853], [-1.586, 2.757, 4.866], [0.004, 5.509, 4.855], [0.003, 0.013, 4.872], [1.598, 2.764, 4.868], [-6.372, 9.214, 5.541], [-4.784, 6.457, 5.496], [-3.191, 9.21, 5.501], [-3.188, 3.679, 5.495], [-1.591, 6.437, 5.481], [3.183, 3.684, 5.539], [0.003, 3.676, 5.544], [-1.593, 6.43, 7.397], [-3.186, 3.679, 7.413], [-4.792, 6.478, 7.42], [-3.194, 9.23, 7.429], [3.174, 3.659, 7.484], [0.027, 3.656, 7.491], [1.596, 0.95, 7.491], [-1.597, 8.27, 8.025], [-3.2, 5.522, 8.04], [0.004, 5.529, 8.095], [0.008, 0.008, 8.118], [-1.613, 2.764, 8.125], [-4.766, 8.308, 8.146], [1.598, 2.762, 8.24], [-1.582, 8.184, 9.92], [-3.315, 5.567, 9.936], [0.02, 5.58, 9.998], [-1.656, 2.753, 10.034], [-4.667, 8.272, 10.096], [-7.939, 8.272, 10.207], [1.589, 2.804, 10.419], [-4.84, 6.421, 10.636], [-1.664, 6.419, 10.698], [-3.26, 3.755, 10.819], [-0.187, 3.803, 10.861], [-3.051, 9.028, 10.886], [3.272, 3.856, 10.999], [-6.179, 9.056, 11.097], [-1.694, 4.731, 11.906], [-6.205, 6.932, 12.196], [-0.934, 1.885, 12.994], [-2.729, 7.487, 13.025], [0.653, 6.272, 13.142], [-5.622, 9.324, 13.211], [-7.719, 8.246, 13.85], [-5.282, 5.593, 13.838], [-3.423, 9.664, 13.925], [1.226, 2.866, 13.941], [-4.723, 7.001, 13.906], [-1.471, 5.569, 13.927], [1.738, 4.171, 13.97], [-2.081, 4.118, 13.954], [0.694, 1.46, 15.332], [-4.061, 8.326, 15.371], [-2.533, 2.777, 15.37], [-0.991, 6.947, 15.347], [3.143, 2.831, 15.422], [-6.46, 6.951, 15.412], [-0.194, 4.185, 15.33], [-3.38, 5.556, 15.317], [-7.805, 8.333, 16.83], [-4.626, 6.933, 16.842], [1.722, 4.177, 16.798], [-1.49, 5.56, 16.815], [1.206, 2.821, 16.796], [-3.566, 9.72, 16.828], [-2.01, 4.206, 16.832], [-5.165, 5.564, 16.835], [-0.924, 2.133, 17.568], [-5.702, 9.028, 17.576], [0.654, 6.261, 17.557], [-2.521, 7.637, 17.576], [-3.316, 10.411, 19.039], [-4.914, 6.261, 19.051], [1.471, 3.499, 19.047], [-1.722, 4.874, 19.047], [-1.19, 1.433, 19.777], [-5.99, 8.346, 19.81], [0.422, 5.569, 19.792], [-2.773, 6.952, 19.795], [-5.462, 9.713, 19.807], [-2.256, 8.328, 19.793], [-0.653, 2.8, 19.783], [-3.832, 4.173, 19.796], [3.068, 2.771, 21.259], [-6.546, 6.965, 21.267], [-0.118, 4.201, 21.238], [-3.278, 5.572, 21.238], [0.619, 1.418, 21.27], [-4.12, 8.329, 21.21], [-2.484, 2.8, 21.26], [-0.9, 6.972, 21.207]]}, "structure_relaxed_in_r2scan": {"lattice_angstrom": [[4.783, 2.761, 0.0], [-7.971, 8.284, 0.0], [-5.319, 1.479, 36.85]], "species": ["C", "C", "C", "C", "C", "C", "C", "C", "Sc", "Sc", "Sc", "Sc", "Sc", "Sc", "Sc", "N", "N", "N", "N", "Sc", "N", "Ga", "Sc", "Ga", "Ga", "N", "N", "N", "N", "Ga", "Ga", "N", "Ga", "N", "N", "Ga", "Ga", "Ga", "Ga", "Ga", "Ga", "Ga", "Ga", "Ga", "N", "N", "N", "N", "N", "N", "N", "Ga", "Ga", "Ga", "Ga", "Ga", "Ga", "Ga", "N", "N", "N", "N", "N", "N", "N", "Ga", "Ga", "Ga", "Ga", "Ga", "Ga", "Ga", "N", "N", "N", "N", "N", "N", "N", "Ga", "Ga", "Ga", "Ga", "Ga", "Ga", "Ga", "N", "N", "N", "N", "N", "N", "N", "Ga", "Ga", "Ga", "Ga", "Ga", "Ga", "Ga", "N", "N", "N", "N", "N", "N", "N", "Ga", "Ga", "Ga", "Ga", "Ga", "Ga", "Ga", "N", "N", "N", "N", "N", "N", "N", "Ga", "Ga", "Ga", "Ga", "Ga", "Sc", "Sc", "N", "N", "N", "N", "N", "N", "N", "Sc", "Sc", "Sc", "Sc", "Sc", "Sc", "C", "C", "C", "C", "C", "C", "C", "C", "Co", "Co", "Co", "Co", "Sc", "Sc", "Sc", "Sc", "C", "C", "C", "C", "C", "C", "C", "C", "Sc", "Sc", "Sc", "Sc", "Sc", "Sc", "Sc", "Sc", "C", "C", "C", "C", "C", "C", "C", "C", "Co", "Co", "Co", "Co", "Sc", "Sc", "Sc", "Sc"], "cartesian_positions_angstrom": [[0.953, 1.286, -14.116], [-1.707, 4.099, -14.119], [-3.862, 8.226, -14.077], [-0.129, 8.193, -14.086], [2.544, 5.525, -14.089], [-3.316, 9.607, -14.091], [1.485, 2.604, -14.022], [-0.629, 6.873, -14.008], [0.44, 4.732, -13.486], [3.579, 3.524, -13.455], [-5.955, 7.5, -13.399], [-2.823, 6.059, -13.267], [-3.778, 9.04, -11.968], [1.135, 1.891, -11.621], [-1.751, 3.445, -11.719], [-5.639, 8.341, -11.494], [3.939, 4.144, -11.555], [0.055, 4.524, -11.531], [-3.196, 5.046, -11.35], [-0.277, 6.782, -11.219], [-2.205, 8.018, -10.998], [-3.438, 6.653, -10.339], [-1.524, 9.882, -10.002], [3.458, 3.865, -9.694], [0.221, 4.103, -9.626], [1.771, 2.871, -9.595], [-1.449, 3.082, -9.294], [0.115, 6.054, -9.208], [-2.862, 11.162, -9.083], [-2.959, 3.968, -8.664], [1.589, 1.57, -8.107], [-2.897, 5.589, -7.546], [-1.058, 6.485, -7.73], [-1.419, 8.519, -7.567], [-4.711, 8.578, -7.519], [-4.472, 6.694, -7.999], [-3.166, 9.842, -7.629], [-4.792, 8.347, -5.52], [-3.128, 5.534, -5.534], [-1.57, 8.344, -5.521], [-1.587, 2.739, -5.215], [-0.041, 5.579, -5.657], [0.016, -0.027, -5.552], [1.534, 2.663, -5.729], [-6.392, 9.193, -4.826], [-4.738, 6.462, -4.915], [-3.179, 9.169, -4.81], [-3.186, 3.687, -4.898], [-1.606, 6.493, -4.831], [3.143, 3.648, -4.924], [0.007, 3.703, -4.928], [-6.377, 9.204, -2.917], [-4.783, 6.443, -2.917], [-3.188, 9.204, -2.917], [-3.188, 3.682, -2.917], [-1.594, 6.443, -2.917], [3.188, 3.682, -2.917], [0.0, 3.682, -2.917], [-4.783, 8.284, -2.277], [-3.188, 5.522, -2.277], [-1.594, 8.284, -2.277], [-1.594, 2.761, -2.277], [0.0, 5.522, -2.277], [0.0, 0.0, -2.277], [1.594, 2.761, -2.277], [-4.783, 8.284, -0.32], [-3.188, 5.522, -0.32], [-1.594, 8.284, -0.32], [-1.594, 2.761, -0.32], [0.0, 5.522, -0.32], [0.0, 0.0, -0.32], [1.594, 2.761, -0.32], [-6.377, 9.204, 0.32], [-4.783, 6.443, 0.32], [-3.188, 9.204, 0.32], [-3.188, 3.682, 0.32], [-1.594, 6.443, 0.32], [3.188, 3.682, 0.32], [0.0, 3.682, 0.32], [-6.377, 9.204, 2.277], [-4.783, 6.443, 2.277], [-3.188, 9.204, 2.277], [-3.188, 3.682, 2.277], [-1.594, 6.443, 2.277], [3.188, 3.682, 2.277], [0.0, 3.682, 2.277], [-4.783, 8.284, 2.917], [-3.188, 5.522, 2.917], [-1.594, 8.284, 2.917], [-1.594, 2.761, 2.917], [0.0, 5.522, 2.917], [0.0, 0.0, 2.917], [1.594, 2.761, 2.917], [-4.79, 8.3, 4.862], [-3.195, 5.524, 4.856], [-1.597, 8.289, 4.86], [-1.587, 2.754, 4.874], [0.003, 5.506, 4.862], [0.0, 0.014, 4.88], [1.596, 2.762, 4.875], [-6.375, 9.216, 5.538], [-4.785, 6.457, 5.488], [-3.191, 9.211, 5.493], [-3.188, 3.678, 5.489], [-1.591, 6.436, 5.475], [3.18, 3.682, 5.539], [0.003, 3.674, 5.543], [-1.596, 6.43, 7.405], [-3.187, 3.679, 7.421], [-4.795, 6.48, 7.429], [-3.195, 9.228, 7.438], [3.169, 3.657, 7.508], [0.029, 3.655, 7.51], [1.598, 0.956, 7.51], [-1.597, 8.269, 8.007], [-3.202, 5.522, 8.026], [0.004, 5.53, 8.084], [0.008, 0.006, 8.111], [-1.612, 2.766, 8.119], [-4.767, 8.309, 8.126], [1.594, 2.765, 8.265], [-1.575, 8.195, 9.924], [-3.317, 5.57, 9.939], [0.006, 5.59, 10.006], [-1.656, 2.763, 10.047], [-4.661, 8.275, 10.11], [-7.923, 8.285, 10.219], [1.594, 2.82, 10.514], [-4.845, 6.424, 10.61], [-1.67, 6.418, 10.662], [-3.262, 3.754, 10.799], [-0.198, 3.824, 10.856], [-3.036, 9.042, 10.848], [3.298, 3.872, 10.992], [-6.156, 9.067, 11.078], [-1.718, 4.749, 11.915], [-6.252, 6.929, 12.234], [-0.923, 1.891, 13.045], [-2.707, 7.5, 13.159], [0.707, 6.18, 13.206], [-5.65, 9.316, 13.253], [-7.689, 8.228, 13.874], [-5.309, 5.606, 13.891], [-3.419, 9.645, 13.929], [1.248, 2.864, 13.917], [-4.726, 6.957, 13.948], [-1.458, 5.533, 13.96], [1.736, 4.206, 13.969], [-2.048, 4.117, 13.989], [0.717, 1.429, 15.388], [-4.094, 8.31, 15.42], [-2.523, 2.767, 15.42], [-0.956, 6.932, 15.373], [3.126, 2.825, 15.422], [-6.486, 6.94, 15.448], [-0.16, 4.139, 15.353], [-3.352, 5.526, 15.359], [-7.828, 8.319, 16.861], [-4.636, 6.911, 16.864], [1.723, 4.161, 16.852], [-1.458, 5.525, 16.846], [1.203, 2.811, 16.85], [-3.567, 9.703, 16.862], [-1.989, 4.18, 16.858], [-5.176, 5.55, 16.85], [-0.918, 2.101, 17.618], [-5.703, 9.025, 17.62], [0.667, 6.234, 17.601], [-2.517, 7.606, 17.605], [-3.309, 10.386, 19.084], [-4.915, 6.243, 19.078], [1.472, 3.479, 19.094], [-1.718, 4.857, 19.088], [-1.193, 1.423, 19.832], [-5.984, 8.329, 19.848], [0.412, 5.558, 19.832], [-2.785, 6.937, 19.824], [-5.44, 9.684, 19.844], [-2.256, 8.308, 19.821], [-0.647, 2.779, 19.839], [-3.834, 4.157, 19.829], [3.061, 2.759, 21.304], [-6.518, 6.951, 21.296], [-0.115, 4.175, 21.282], [-3.303, 5.554, 21.265], [0.644, 1.389, 21.316], [-4.107, 8.314, 21.267], [-2.498, 2.785, 21.295], [-0.914, 6.952, 21.245]]}}, {"contact_face": "(001)", "contact_strains_percent": [0.5, -5.3], "area_angstrom2": 70.4, "formula": "C40Co10Ga62N71Sc39", "electron_barrier_eV": 0.72, "hole_barrier_eV": 2.43, "interface_energy_J_per_m2": -0.09, "rough_electron_barrier_at_the_opposite_face_eV": 1.07, "depth_of_the_deepest_atom_whose_bonding_differs_from_the_bulks_angstrom": 5.5, "k_mesh": [6, 2, 1], "largest_force_eV_per_angstrom": 0.061, "relaxation_settled": true, "thickest_mixed_layer_angstrom": 1.6, "contact_atoms": 89, "contact_atoms_over_3.6_angstrom_from_the_semiconductors": 50, "structure_from_the_learned_potential": {"lattice_angstrom": [[4.783, 2.761, 0.0], [-6.377, 11.045, 0.0], [1.818, -1.39, 37.032]], "species": ["C", "C", "C", "C", "C", "C", "C", "C", "C", "C", "Sc", "Sc", "Sc", "Sc", "Sc", "Sc", "Sc", "Sc", "N", "N", "N", "N", "N", "Sc", "N", "N", "Sc", "Sc", "Ga", "Ga", "N", "N", "N", "N", "N", "Ga", "N", "Ga", "Ga", "N", "N", "Ga", "Ga", "Ga", "Ga", "Ga", "Ga", "Ga", "Ga", "Ga", "Ga", "Ga", "N", "N", "N", "N", "N", "N", "N", "N", "Ga", "Ga", "Ga", "Ga", "Ga", "Ga", "Ga", "Ga", "N", "N", "N", "N", "N", "N", "N", "N", "Ga", "Ga", "Ga", "Ga", "Ga", "Ga", "Ga", "Ga", "N", "N", "N", "N", "N", "N", "N", "N", "Ga", "Ga", "Ga", "Ga", "Ga", "Ga", "Ga", "Ga", "N", "N", "N", "N", "N", "N", "N", "N", "Ga", "Ga", "Ga", "Ga", "Ga", "Ga", "Ga", "Ga", "N", "N", "N", "N", "N", "N", "N", "N", "Ga", "Ga", "Ga", "Ga", "Ga", "Ga", "Ga", "Ga", "N", "N", "N", "N", "N", "N", "N", "N", "Ga", "Ga", "Ga", "Ga", "Ga", "Ga", "Sc", "Sc", "N", "N", "N", "N", "N", "N", "N", "N", "Sc", "Sc", "Sc", "Sc", "Sc", "Sc", "C", "C", "C", "C", "C", "C", "C", "C", "C", "C", "Co", "Co", "Co", "Co", "Co", "Sc", "Sc", "Sc", "Sc", "Sc", "C", "C", "C", "C", "C", "C", "C", "C", "C", "C", "Sc", "Sc", "Sc", "Sc", "Sc", "Sc", "Sc", "Sc", "Sc", "Sc", "C", "C", "C", "C", "C", "C", "C", "C", "C", "C", "Co", "Co", "Co", "Co", "Co", "Sc", "Sc", "Sc", "Sc", "Sc"], "cartesian_positions_angstrom": [[-1.141, 6.356, -14.418], [1.202, 2.658, -14.33], [-0.482, 7.543, -14.337], [0.55, 1.448, -14.278], [0.576, 10.2, -14.385], [-1.996, 12.579, -14.205], [-3.757, 8.705, -14.323], [-2.498, 11.243, -14.212], [2.343, 5.232, -14.022], [2.536, 6.556, -14.01], [-1.721, 9.112, -13.302], [-4.624, 10.795, -13.283], [1.467, 8.483, -13.148], [3.299, 3.284, -13.175], [-0.553, 6.095, -12.262], [0.613, 2.712, -12.121], [-4.027, 8.158, -10.997], [-2.03, 11.819, -11.963], [-4.013, 12.562, -11.927], [-2.222, 7.334, -11.788], [0.791, 7.408, -11.464], [-1.027, 10.014, -11.595], [-4.985, 9.896, -11.464], [2.144, 5.824, -11.216], [4.097, 4.044, -11.306], [0.401, 4.582, -11.145], [-0.906, 8.351, -10.478], [-5.115, 11.633, -10.373], [0.098, 3.933, -9.276], [3.313, 3.756, -9.45], [3.098, 5.769, -9.323], [1.662, 2.718, -9.289], [-3.166, 11.273, -7.558], [-6.254, 11.26, -8.459], [-1.452, 8.349, -7.556], [2.034, 6.248, -7.787], [0.17, 5.42, -7.768], [-3.12, 9.312, -8.381], [-1.527, 12.198, -7.93], [1.732, 8.27, -7.466], [0.058, 11.243, -7.437], [-1.424, 6.442, -7.774], [0.243, 9.389, -8.229], [1.583, 1.572, -7.739], [-4.732, 8.321, -5.513], [-3.19, 11.032, -5.583], [-3.188, 5.516, -5.493], [-1.544, 8.321, -5.544], [-1.654, 2.792, -5.687], [0.045, 5.44, -5.538], [-0.042, 0.034, -5.201], [1.535, 2.704, -5.612], [-1.604, 11.975, -4.914], [-4.772, 11.899, -4.833], [0.022, 9.25, -4.885], [-3.139, 9.225, -4.891], [1.544, 6.451, -4.843], [-1.552, 6.441, -4.944], [3.128, 3.687, -4.919], [-0.022, 3.634, -4.892], [-1.594, 11.965, -2.917], [-4.783, 11.965, -2.917], [0.0, 9.204, -2.917], [-3.188, 9.204, -2.917], [1.594, 6.443, -2.917], [-1.594, 6.443, -2.917], [3.188, 3.682, -2.917], [0.0, 3.682, -2.917], [-4.783, 8.284, -2.277], [-3.188, 11.045, -2.277], [-3.188, 5.522, -2.277], [-1.594, 8.284, -2.277], [-1.594, 2.761, -2.277], [0.0, 5.522, -2.277], [0.0, 0.0, -2.277], [1.594, 2.761, -2.277], [-4.783, 8.284, -0.32], [-3.188, 11.045, -0.32], [-3.188, 5.522, -0.32], [-1.594, 8.284, -0.32], [-1.594, 2.761, -0.32], [0.0, 5.522, -0.32], [0.0, 0.0, -0.32], [1.594, 2.761, -0.32], [-1.594, 11.965, 0.32], [-4.783, 11.965, 0.32], [0.0, 9.204, 0.32], [-3.188, 9.204, 0.32], [1.594, 6.443, 0.32], [-1.594, 6.443, 0.32], [3.188, 3.682, 0.32], [0.0, 3.682, 0.32], [-1.594, 11.965, 2.277], [-4.783, 11.965, 2.277], [0.0, 9.204, 2.277], [-3.188, 9.204, 2.277], [1.594, 6.443, 2.277], [-1.594, 6.443, 2.277], [3.188, 3.682, 2.277], [0.0, 3.682, 2.277], [-4.783, 8.284, 2.917], [-3.188, 11.045, 2.917], [-3.188, 5.522, 2.917], [-1.594, 8.284, 2.917], [-1.594, 2.761, 2.917], [0.0, 5.522, 2.917], [0.0, 0.0, 2.917], [1.594, 2.761, 2.917], [-4.774, 8.279, 4.857], [-3.184, 11.048, 4.854], [-3.189, 5.516, 4.872], [-1.594, 8.276, 4.858], [-1.598, 2.765, 4.868], [-0.004, 5.524, 4.882], [0.001, 0.019, 4.854], [1.595, 2.775, 4.86], [-1.588, 11.983, 5.47], [-4.777, 11.979, 5.498], [-0.008, 9.2, 5.505], [-3.184, 9.21, 5.502], [1.598, 6.435, 5.531], [-1.603, 6.445, 5.523], [3.188, 3.685, 5.534], [-0.002, 3.67, 5.53], [-1.564, 12.0, 7.383], [1.624, 0.959, 7.421], [-3.168, 9.203, 7.437], [-0.017, 9.173, 7.445], [-0.013, 3.672, 7.475], [3.191, 3.699, 7.476], [-1.628, 6.431, 7.478], [1.569, 6.433, 7.486], [-3.149, 11.086, 8.029], [-0.011, 11.048, 8.026], [-0.028, 5.504, 8.094], [0.046, 0.028, 8.085], [1.564, 8.27, 8.126], [-1.612, 8.276, 8.146], [1.61, 2.767, 8.162], [3.176, 5.513, 8.184], [-3.061, 11.093, 9.924], [-0.035, 11.058, 9.933], [-6.261, 11.109, 9.988], [1.594, 2.752, 10.108], [-1.72, 8.343, 10.126], [3.143, 5.438, 10.144], [-0.165, 5.367, 10.18], [1.385, 8.241, 10.242], [-3.309, 9.31, 10.585], [-1.537, 12.063, 10.781], [3.3, 3.577, 10.824], [-4.617, 11.943, 10.837], [-0.247, 9.375, 10.834], [-1.749, 6.55, 10.884], [1.556, 6.24, 10.905], [-0.006, 3.407, 10.94], [-4.474, 10.124, 12.168], [3.31, 1.934, 12.257], [-0.316, 1.97, 12.673], [-0.693, 10.269, 12.783], [1.208, 5.626, 12.904], [-2.064, 6.701, 12.936], [-6.033, 10.969, 13.739], [-3.347, 8.563, 13.729], [-2.706, 9.822, 13.756], [2.196, 3.711, 13.802], [-1.054, 4.846, 13.83], [0.016, 7.432, 13.835], [-1.467, 12.343, 13.82], [-1.55, 3.563, 13.858], [1.613, 2.464, 13.842], [0.561, 8.691, 13.886], [-0.512, 6.137, 15.261], [2.764, 5.013, 15.258], [-2.046, 11.083, 15.24], [-3.798, 7.267, 15.236], [0.966, 1.212, 15.216], [1.885, 7.515, 15.332], [0.328, 3.698, 15.31], [-4.508, 9.824, 15.278], [-1.408, 8.601, 15.28], [3.454, 2.486, 15.311], [-1.023, 4.869, 16.776], [2.187, 3.75, 16.789], [-2.648, 9.848, 16.757], [0.526, 8.739, 16.75], [-5.83, 10.954, 16.761], [-0.023, 7.419, 16.755], [-1.573, 3.544, 16.773], [-1.596, 12.388, 16.771], [-3.242, 8.54, 16.76], [1.579, 2.449, 16.785], [-2.138, 6.704, 17.548], [1.08, 5.582, 17.561], [-3.714, 11.676, 17.567], [-0.541, 10.568, 17.554], [-0.515, 1.721, 17.589], [-1.326, 4.2, 19.026], [1.871, 3.096, 19.059], [-2.938, 9.201, 19.023], [0.27, 8.075, 19.006], [-1.313, 13.059, 19.043], [-2.429, 6.038, 19.784], [0.797, 4.915, 19.81], [-4.019, 11.042, 19.867], [-0.803, 9.899, 19.803], [4.012, 3.811, 19.878], [1.394, 6.218, 19.824], [-0.266, 2.389, 19.873], [-0.246, 11.231, 19.814], [-1.876, 7.375, 19.789], [-3.401, 12.324, 19.855], [1.91, 7.485, 21.321], [0.116, 3.696, 21.353], [-4.551, 9.776, 21.354], [-1.321, 8.633, 21.322], [3.613, 2.519, 21.384], [-0.545, 6.187, 21.168], [2.655, 4.902, 21.364], [-2.066, 11.073, 21.295], [-3.741, 7.257, 21.266], [1.086, 1.317, 21.392]]}, "structure_relaxed_in_r2scan": {"lattice_angstrom": [[4.783, 2.761, 0.0], [-6.377, 11.045, 0.0], [1.846, -1.366, 37.025]], "species": ["C", "C", "C", "C", "C", "C", "C", "C", "C", "C", "Sc", "Sc", "Sc", "Sc", "Sc", "Sc", "Sc", "Sc", "N", "N", "N", "N", "N", "Sc", "N", "N", "Sc", "Sc", "Ga", "Ga", "N", "N", "N", "N", "N", "Ga", "N", "Ga", "Ga", "N", "N", "Ga", "Ga", "Ga", "Ga", "Ga", "Ga", "Ga", "Ga", "Ga", "Ga", "Ga", "N", "N", "N", "N", "N", "N", "N", "N", "Ga", "Ga", "Ga", "Ga", "Ga", "Ga", "Ga", "Ga", "N", "N", "N", "N", "N", "N", "N", "N", "Ga", "Ga", "Ga", "Ga", "Ga", "Ga", "Ga", "Ga", "N", "N", "N", "N", "N", "N", "N", "N", "Ga", "Ga", "Ga", "Ga", "Ga", "Ga", "Ga", "Ga", "N", "N", "N", "N", "N", "N", "N", "N", "Ga", "Ga", "Ga", "Ga", "Ga", "Ga", "Ga", "Ga", "N", "N", "N", "N", "N", "N", "N", "N", "Ga", "Ga", "Ga", "Ga", "Ga", "Ga", "Ga", "Ga", "N", "N", "N", "N", "N", "N", "N", "N", "Ga", "Ga", "Ga", "Ga", "Ga", "Ga", "Sc", "Sc", "N", "N", "N", "N", "N", "N", "N", "N", "Sc", "Sc", "Sc", "Sc", "Sc", "Sc", "C", "C", "C", "C", "C", "C", "C", "C", "C", "C", "Co", "Co", "Co", "Co", "Co", "Sc", "Sc", "Sc", "Sc", "Sc", "C", "C", "C", "C", "C", "C", "C", "C", "C", "C", "Sc", "Sc", "Sc", "Sc", "Sc", "Sc", "Sc", "Sc", "Sc", "Sc", "C", "C", "C", "C", "C", "C", "C", "C", "C", "C", "Co", "Co", "Co", "Co", "Co", "Sc", "Sc", "Sc", "Sc", "Sc"], "cartesian_positions_angstrom": [[-1.111, 6.316, -14.41], [1.16, 2.681, -14.313], [-0.532, 7.558, -14.325], [0.566, 1.417, -14.228], [0.542, 10.204, -14.415], [-2.0, 12.537, -14.163], [-3.804, 8.696, -14.348], [-2.518, 11.22, -14.189], [2.484, 5.299, -13.672], [2.475, 6.627, -13.741], [-1.822, 9.014, -13.244], [-4.655, 10.772, -13.216], [1.328, 8.507, -13.013], [3.298, 3.245, -13.079], [-0.64, 6.003, -12.221], [0.605, 2.652, -12.047], [-4.062, 8.111, -10.86], [-2.033, 11.738, -11.906], [-4.027, 12.496, -11.89], [-2.297, 7.289, -11.754], [0.689, 7.332, -11.413], [-0.964, 9.917, -11.647], [-5.013, 9.834, -11.399], [2.088, 5.799, -11.201], [4.126, 3.944, -11.222], [0.36, 4.538, -11.099], [-0.928, 8.31, -10.464], [-5.134, 11.585, -10.315], [0.074, 3.892, -9.24], [3.298, 3.748, -9.403], [3.072, 5.747, -9.303], [1.65, 2.677, -9.297], [-3.163, 11.283, -7.517], [-6.269, 11.272, -8.346], [-1.451, 8.344, -7.537], [2.02, 6.243, -7.782], [0.161, 5.421, -7.733], [-3.092, 9.369, -8.365], [-1.523, 12.208, -7.87], [1.722, 8.264, -7.448], [0.071, 11.252, -7.429], [-1.442, 6.438, -7.762], [0.233, 9.391, -8.252], [1.592, 1.574, -7.722], [-4.724, 8.32, -5.517], [-3.187, 11.042, -5.563], [-3.186, 5.512, -5.494], [-1.539, 8.317, -5.549], [-1.659, 2.791, -5.676], [0.048, 5.436, -5.559], [-0.039, 0.041, -5.257], [1.538, 2.712, -5.608], [-1.593, 11.977, -4.891], [-4.774, 11.904, -4.82], [0.025, 9.249, -4.871], [-3.132, 9.225, -4.877], [1.537, 6.453, -4.823], [-1.553, 6.441, -4.92], [3.133, 3.687, -4.897], [-0.023, 3.637, -4.878], [-1.594, 11.965, -2.917], [-4.783, 11.965, -2.917], [0.0, 9.204, -2.917], [-3.188, 9.204, -2.917], [1.594, 6.443, -2.917], [-1.594, 6.443, -2.917], [3.188, 3.682, -2.917], [0.0, 3.682, -2.917], [-4.783, 8.284, -2.277], [-3.188, 11.045, -2.277], [-3.188, 5.522, -2.277], [-1.594, 8.284, -2.277], [-1.594, 2.761, -2.277], [0.0, 5.522, -2.277], [0.0, 0.0, -2.277], [1.594, 2.761, -2.277], [-4.783, 8.284, -0.32], [-3.188, 11.045, -0.32], [-3.188, 5.522, -0.32], [-1.594, 8.284, -0.32], [-1.594, 2.761, -0.32], [0.0, 5.522, -0.32], [0.0, 0.0, -0.32], [1.594, 2.761, -0.32], [-1.594, 11.965, 0.32], [-4.783, 11.965, 0.32], [0.0, 9.204, 0.32], [-3.188, 9.204, 0.32], [1.594, 6.443, 0.32], [-1.594, 6.443, 0.32], [3.188, 3.682, 0.32], [0.0, 3.682, 0.32], [-1.594, 11.965, 2.277], [-4.783, 11.965, 2.277], [0.0, 9.204, 2.277], [-3.188, 9.204, 2.277], [1.594, 6.443, 2.277], [-1.594, 6.443, 2.277], [3.188, 3.682, 2.277], [0.0, 3.682, 2.277], [-4.783, 8.284, 2.917], [-3.188, 11.045, 2.917], [-3.188, 5.522, 2.917], [-1.594, 8.284, 2.917], [-1.594, 2.761, 2.917], [0.0, 5.522, 2.917], [0.0, 0.0, 2.917], [1.594, 2.761, 2.917], [-4.776, 8.275, 4.863], [-3.186, 11.045, 4.859], [-3.191, 5.511, 4.876], [-1.596, 8.272, 4.864], [-1.6, 2.762, 4.875], [-0.006, 5.518, 4.888], [-0.001, 0.016, 4.858], [1.593, 2.771, 4.866], [-1.589, 11.98, 5.466], [-4.779, 11.976, 5.496], [-0.007, 9.195, 5.5], [-3.185, 9.207, 5.495], [1.595, 6.432, 5.53], [-1.604, 6.439, 5.519], [3.188, 3.682, 5.529], [-0.002, 3.667, 5.53], [-1.569, 11.995, 7.391], [1.62, 0.955, 7.432], [-3.174, 9.198, 7.443], [-0.021, 9.169, 7.452], [-0.011, 3.665, 7.491], [3.19, 3.693, 7.484], [-1.633, 6.424, 7.489], [1.568, 6.428, 7.502], [-3.154, 11.079, 8.019], [-0.015, 11.043, 8.015], [-0.032, 5.498, 8.097], [0.042, 0.022, 8.083], [1.556, 8.266, 8.131], [-1.616, 8.27, 8.129], [1.612, 2.761, 8.16], [3.177, 5.506, 8.176], [-3.069, 11.082, 9.93], [-0.04, 11.049, 9.935], [-6.266, 11.097, 10.007], [1.617, 2.746, 10.133], [-1.73, 8.332, 10.13], [3.151, 5.429, 10.161], [-0.169, 5.362, 10.195], [1.372, 8.237, 10.265], [-3.318, 9.301, 10.57], [-1.54, 12.049, 10.762], [3.308, 3.571, 10.842], [-4.614, 11.93, 10.829], [-0.256, 9.37, 10.819], [-1.76, 6.539, 10.869], [1.553, 6.232, 10.885], [0.007, 3.412, 10.923], [-4.483, 10.106, 12.19], [3.329, 1.883, 12.312], [-0.269, 1.962, 12.684], [-0.712, 10.26, 12.8], [1.229, 5.637, 12.92], [-2.054, 6.695, 12.948], [-5.985, 10.981, 13.749], [-3.304, 8.55, 13.751], [-2.721, 9.845, 13.767], [2.174, 3.768, 13.864], [-1.044, 4.861, 13.86], [0.037, 7.421, 13.876], [-1.475, 12.345, 13.818], [-1.536, 3.566, 13.862], [1.644, 2.49, 13.843], [0.563, 8.705, 13.876], [-0.498, 6.147, 15.3], [2.736, 5.022, 15.294], [-2.115, 11.107, 15.268], [-3.759, 7.268, 15.276], [1.057, 1.2, 15.246], [1.893, 7.529, 15.337], [0.307, 3.687, 15.318], [-4.526, 9.771, 15.274], [-1.378, 8.614, 15.286], [3.495, 2.542, 15.301], [-1.015, 4.88, 16.799], [2.193, 3.763, 16.798], [-2.662, 9.84, 16.774], [0.539, 8.745, 16.777], [-5.816, 10.953, 16.778], [-0.002, 7.42, 16.779], [-1.568, 3.556, 16.8], [-1.586, 12.4, 16.784], [-3.234, 8.535, 16.769], [1.614, 2.466, 16.802], [-2.127, 6.708, 17.58], [1.094, 5.586, 17.578], [-3.704, 11.683, 17.57], [-0.539, 10.564, 17.578], [-0.494, 1.735, 17.599], [-1.318, 4.191, 19.051], [1.889, 3.108, 19.085], [-2.934, 9.212, 19.045], [0.279, 8.07, 19.029], [-1.303, 13.078, 19.066], [-2.393, 6.033, 19.8], [0.822, 4.942, 19.834], [-4.019, 11.049, 19.904], [-0.804, 9.902, 19.823], [4.008, 3.829, 19.901], [1.41, 6.223, 19.861], [-0.241, 2.383, 19.895], [-0.264, 11.247, 19.831], [-1.878, 7.392, 19.81], [-3.422, 12.312, 19.858], [1.893, 7.489, 21.347], [0.209, 3.723, 21.325], [-4.533, 9.793, 21.357], [-1.314, 8.656, 21.345], [3.534, 2.48, 21.327], [-0.546, 6.17, 21.21], [2.742, 4.926, 21.499], [-2.054, 11.096, 21.352], [-3.751, 7.266, 21.254], [1.034, 1.298, 21.523]]}}], "notes_on_the_results": {"notes": ["in cells 1 and 2 one or more of the contact's atoms have at least four N neighbours, as in their nitride, which the mixed layer's thickness can miss; the barrier is that of this reacted interface", "in cells 1 and 2 the two interfaces together hold much more N than the semiconductor's formula gives, as the search could add and remove atoms; a real contact with less N to draw on could have another barrier", "at electron barriers under 0.29 eV the Fermi level is inside r²SCAN's own conduction band, whose electrons may hold the barrier up", "in all of its cells the two crystals have mixed, so the interface isn't abrupt: the barrier there is that of the mixed layer found, and not of the contact's own crystal and face, and the interface energy includes the heat of that reaction, as far as this thin cell and short search let it go", "the search could add or remove atoms at the chemical potentials given, as if from a reservoir, and the interface energy includes what that gained; had the two crystals been their only source, with pure elements left over, the same cells would give 1.67 J/m², or less if those elements reacted in turn"]}, "run_times": ["structure search with the learned potential PET-MAD, 3 runs (187 to 222 atoms): 866 to 1,424 s each on 16 vCPUs (AMD EPYC, Intel Xeon).", "r²SCAN relaxation in our DFT code, 2 runs (189 to 222 atoms): 473 to 492 s each on 16 vCPUs (AMD EPYC).", "r²SCAN single point in our DFT code (189 atoms): 723 s on 16 vCPUs (AMD EPYC).", "r²SCAN single point in our DFT code (222 atoms): 239 s on 16 vCPUs (AMD EPYC)."]}